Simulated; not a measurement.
{"formula": "Na4LiBiO5", "space_group": "C2/m", "property": "refractive index and optical absorption", "method": {"name": "r²SCAN by independent particles, moved to HSE06's gap, without excitons, local fields, phonons or spin–orbit coupling", "program": "dft", "known_error": "In our tests on 54 crystals with direct gaps over 1.2 eV, it missed the refractive index measured below the gap by 3% on average, while Abbe numbers were about a quarter too high, and absorption near the edge was often only half the measured."}, "notes": ["If p, d or f levels of Bi form a band edge, spin–orbit coupling mixes them, which can brighten a weak or forbidden transition, though not one that parity forbids, and can shrink the spread between polarisations.", "The onsets share the error of HSE06's gap. In our tests on 150 semiconductors to which it gave 1 to 4 eV, HSE06 missed the measured gap by 0.3 eV on average, and was up to about 1 eV too narrow in ionic ones.", "The remaining notes are on the crystal's structure and ground state.", "The gap in r²SCAN is typically 20 to 30% too narrow, by our tests."], "structure": {"cell": {"a": 10.717, "b": 4.535, "c": 6.168, "beta": 108.4}, "sites": [["Na", "4i", 0.3063, 0, 0.1664], ["Na", "4i", 0.3224, 0, 0.6537], ["Li", "2a", 0, 0, 0], ["Bi", "2c", 0, 0, 0.5], ["O", "2d", 0, 0.5, 0.5], ["O", "4i", 0.1333, 0, 0.3148], ["O", "4i", 0.1464, 0, 0.8166]], "relaxed_in": "r²SCAN", "starting_structure": "a calculated one, made by putting other elements into a structure from the Materials Project or the Crystallography Open Database and relaxing it with the learned potential PET-OMat"}, "values": {"refractive_index_at_long_wavelengths": 1.85, "electronic_permittivity": 3.44, "refractive_index_at_589_nm": 1.94, "refractive_index_at_589_nm_by_polarisation": {"perpendicular to the bc plane": 1.9, "along b": 1.93, "along c": 1.99}, "birefringence_at_long_wavelengths": 0.075, "birefringence_at_589_nm": 0.088, "abbe_number": null, "onset_of_direct_absorption_at_1_per_μm_eV": 3.09, "onset_above_band_gap_eV": 0.61, "onset_of_direct_absorption_at_10_per_μm_eV": 3.44, "direct_absorption_at_589_nm_per_μm": 0, "efficiency_of_an_ideal_solar_cell_0.5_μm_thick_by_direct_absorption_percent": 3.4}, "ground_state": {"method": "r²SCAN", "program": "dft", "energy_above_hull_meV_per_atom": 20, "magnetic_order": "none"}, "notes_on_the_results": {"notes": ["Every transition is moved up by 0.92 eV, which makes the least direct gap 2.61 eV, as in HSE06. The band gap in HSE06 is 2.48 eV, and without phonons nothing is absorbed between the two.", "The transition across r²SCAN's least direct gap, at Γ, is forbidden or nearly so: its Kane energy 2|p|²/m is under 0.01 eV. The first transition at that point whose mean Kane energy is 1 eV or more lies 0.48 eV higher.", "Direct absorption that is under 1 per μm, but can still matter in a thick piece, begins at the least direct gap of 2.61 eV.", "Some polarisation reaches 1 per μm at 3.07 eV, and at 3.19 eV all of them do, a spread of 0.12 eV. The first polarisation lies at 13° from a and the last nearly perpendicular to the ab plane, 82° apart.", "Up to 10 eV, the mean ε₂, smoothed by 0.1 eV, has peaks of 2.8 at 4.3 eV, 3.9 at 6.8 eV, 3.7 at 7.9 eV and 3.0 at 9.2 eV.", "The mean index rises by 0.0823 from 656 to 486 nm, for an Abbe number of 11.4, which doesn't count, since the crystal absorbs at or near those wavelengths.", "Sunlight (AM1.5G) offers 6.5 mA/cm² above the band gap of 2.48 eV, of which a film 500 nm thick on a mirror, with no reflection at its front, absorbs 1.7 by direct transitions. With only the radiative loss of a perfect absorber with that gap, a film's efficiency would be 3.4%."]}, "run_times": {"this_property": ["HSE06 single point with band energies (11 atoms, 60 k-points, bands at 4 k-points): 12 s on 16 vCPUs (Intel Xeon).", "r²SCAN single point with independent-particle optics (11 atoms, 120 k-points, 60-point k-mesh for the optics, 74 bands, k·p interpolation between the k-points): 44 s on 4 vCPUs (Intel Xeon).", "r²SCAN single point with independent-particle optics (11 atoms, 120 k-points, 1 k-point for the optics, 16 empty bands): 16 s on 4 vCPUs (Intel Xeon).", "Together these used 7.2 vCPU-minutes."]}}